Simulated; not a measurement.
{"formula": "BaSnSi3O9", "space_group": "P-6c2", "property": "surface energy and band edges", "of": {"face": "(1 1 -2 1)", "terminations": ["O, with BaSn at 0.18 Å beneath it as cut", "2 O, with Si at 0.44 Å beneath it as cut"]}, "method": {"name": "r²SCAN on a slab", "program": "dft"}, "notes": ["The cut parts a slightly buckled plane of atoms, and a face that ends in the whole plane can have very different values.", "The slab's two sides differ, so its energy and stress are their means, and any pair of numbers is in the order of the terminations.", "The slab is bare and stoichiometric. A learned potential (PET-OMat) chose its cut.", "The values leave out spin–orbit coupling.", "The remaining notes are on the crystal's structure and ground state.", "The gap in r²SCAN is typically 20 to 30% too narrow, by our tests."], "caution": "Some of these results are doubtful; see the notes after them.", "structure": {"cell": {"a": 6.753, "c": 9.888}, "sites": [["Ba", "2a", 0, 0, 0], ["Sn", "2c", "1/3", "2/3", 0], ["Si", "6k", 0.4479, 0.0503, 0.25], ["O", "6k", 0.4173, 0.2774, 0.25], ["O", "12l", 0.0873, 0.41, 0.1144]], "relaxed_in": "r²SCAN", "starting_structure": "a measured one from the Crystallography Open Database", "slab": {"atoms": 168, "thickness_A": 19.2, "surface_cell": {"a": 11.7, "b": 11.97, "gamma": 60.8}}}, "values": {"mean_surface_energy_J_per_m2": null, "ionisation_energy_eV": null, "electron_affinity_eV": null}, "ground_state": {"method": "r²SCAN", "program": "dft", "energy_above_hull_meV_per_atom": 0, "magnetic_order": "none"}, "notes_on_the_results": {"notes": ["As cut, the slab has an electric field inside, from a polar cut or from charge that passes between its sides, and it wasn't relaxed. Another termination of this face needn't have one. Such a field tilts a slab's levels, and makes its energy depend on its thickness. So its figures are unreliable, and none is given as a value.", "The cut breaks 4.1 Ba–O (2.77 Å), 4.1 Sn–O (2.04 Å) and 3.3 Si–O (1.64 to 1.65 Å) bonds per nm², besides 5.7 Ba–O (3.50 Å) contacts, for the two new faces together."], "on_the_method": {"known_error": "None applies, since it gives no value."}}, "run_times": {"this_property": ["The learned potential PET-OMat, first guess at the structure, which DFT may not use (28 atoms): 10 s on 4 vCPUs (AMD EPYC).", "The learned potential PET-OMat, screening and relaxations of candidate slabs, 7 runs: from 2.2 min (at most 128 atoms, 1 face) to 8.0 min (at most 128 atoms, 9 faces) on 16 vCPUs, summing to 34 min.", "r²SCAN single point, 22 runs: from 17 s (56 atoms, 18 k-points) to 12 min (168 atoms, 25 k-points, cell with vacuum) on 16 vCPUs (AMD EPYC), summing to 72 min.", "r²SCAN single point, 5 runs (28 atoms): from 23 s (32 k-points) to 46 s (42 k-points) on 4 vCPUs, summing to 3.0 min.", "r²SCAN relaxation in a fixed cell, 4 runs (cell with vacuum): from 94 s (112 atoms, 4 k-points, 8 steps) to 4.0 min (168 atoms, 6 k-points, 8 steps) on 16 vCPUs (AMD EPYC), summing to 11 min.", "r²SCAN single point with band energies (168 atoms, 9 k-points, bands at 12 k-points, cell with vacuum): 5.2 min on 16 vCPUs (AMD EPYC).", "r²SCAN single point with band energies, 2 runs (28 atoms, bands at 1 k-point): 17 s (18 k-points) and 19 s (3×3×3 k-mesh) on 4 vCPUs (AMD EPYC).", "HSE06 single point with band energies (28 atoms, 18 k-points, bands at 1 k-point): 24 s on 16 vCPUs (Intel Xeon).", "HSE06 single point (112 atoms, 4 k-points, cell with vacuum): 88 min on 32 vCPUs (AMD EPYC).", "Together these used 80 vCPU-hours.", "These runs were for 9 cuts of its faces together."]}}